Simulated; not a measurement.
{"formula": "Ba3Ru2O7", "space_group": "Cmmm", "property": "magnetocrystalline anisotropy and orbital moments", "method": {"name": "r²SCAN with spin–orbit coupling, by second variation with a local stand-in for r²SCAN's exchange–correlation kernel in the spins' response", "program": "dft", "known_error": "On 20 ferromagnetic metals in our tests, given their measured structures and orders, it had the measured easy direction for 15 and the anisotropy constant within a factor of two for 10, but another order can reverse its sign."}, "notes": ["These values belong to the calculated collinear order, which may well not be the real one, and another order would have others.", "The finest k-mesh has 2,160 points, with 102 empty bands and a smearing of 0.1 eV.", "An element's sites are numbered as they come in the structure.", "The remaining notes are on the crystal's structure and ground state.", "Without a U, r²SCAN+rVV10 can turn an insulating oxide or halide with moments into a metal.", "r²SCAN+rVV10 can give a metal moments that are too large, or that the real one lacks, and can choose the wrong order."], "caution": "The crystal's structure or ground state is in some doubt; see the notes after the results.", "values": {"anisotropy_constant_MJ_per_m3": null}, "structure": {"cell": {"a": 4.038, "b": 21.51, "c": 3.958}, "sites": [["Ba", "2a", 0, 0, 0], ["Ba", "4i", 0, 0.1803, 0], ["Ru", "4j", 0, 0.4059, 0.5], ["O", "2c", 0.5, 0, 0.5], ["O", "4i", 0, 0.4054, 0], ["O", "4j", 0, 0.094, 0.5], ["O", "4j", 0, 0.314, 0.5]], "relaxed_in": "r²SCAN+rVV10", "starting_structure": "a calculated one from the Alexandria database"}, "ground_state": {"method": "r²SCAN+rVV10", "program": "dft", "energy_above_hull_meV_per_atom": 65, "magnetic_order": "ferromagnetic", "kind_of_order_is_decided_in_this_method": false}, "notes_on_the_results": {"notes": ["None of the figures below is given as a value, since it is an oxide or a halide that comes out as a metal, which is often false and then spoils the anisotropy.", "Spin–orbit coupling is added to the collinear state by second variation. In r²SCAN the spin moments within atomic spheres are Ru 1.14, O1 0.24, O2 0.17, O3 0.14, O4 0.10 μB. The net spin moment gives μ₀M = 0.28 T.", "The easiest direction comes out as a. Spins along c cost 0.248 meV per magnetic atom more, and along b, the hardest, 0.938. The barrier between the first two is K = 0.46 MJ/m³, to within about 0.14 from the k-points and their smearing.", "Orbital moments within atomic spheres, in second variation, with the spins along a and then along c, and positive where parallel to the atom's spin: Ru 0.022 and 0.022; O1 0.008 and 0.008; O2 0.006 and 0.002; O3 0.002 and 0.006; O4 0.004 and 0.005 μB.", "The remaining notes are on the crystal's structure and ground state.", "Another structure of this formula, one built by analogy with a form of Sr₃Ru₂O₇, in space group I4/mmm, lies 62 meV per atom below the crystal.", "The magnetic order is undecided, since the lowest states are too close to rank with confidence.", "The ground state leaves out spin–orbit coupling, which is strong on Ru, and can change or remove the moments, and with them the order and any gap."]}, "run_times": {"this_property": ["r²SCAN single point with force-theorem magnetic anisotropy, 2 runs (12 atoms, 270 k-points, spin-polarised): 36 s and 2.1 min (2,160-point k-mesh for the non-self-consistent bands) on 16 vCPUs (AMD EPYC).", "pymatgen, Ewald sums of magnetic dipoles: 1 s on 4 vCPUs (AMD EPYC).", "Together these used 43 vCPU-minutes."]}}